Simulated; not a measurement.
{"formula": "Rb4Mn3SnCl12", "space_group": "Im-3m", "property": "refractive index and optical absorption", "method": {"name": "r²SCAN+U+rVV10 by independent particles, moved to HSE06's gap, without excitons, local fields, phonons or spin–orbit coupling", "program": "dft", "known_error": "We have no test on magnets, and in our tests on 54 other crystals with direct gaps over 1.2 eV, it missed the refractive index measured below the gap by 3% on average."}, "notes": ["In a magnet one shift for all transitions is crude, and those within an ion's own shell, which colour many such crystals, are missing.", "Spin–orbit coupling, which is left out, narrows the band gap by an estimated 0.14 eV, and may move the onsets by as much.", "The onsets share the error of HSE06's gap. We have no test on such magnets, and in our tests on 44 magnetic insulators of 3d metals HSE06 missed the measured gap by 0.7 eV on average.", "The remaining notes are on the crystal's structure and ground state.", "In our tests on five chlorides and bromides, the gap in r²SCAN with a U was up to 1.5 eV too narrow.", "With spin–orbit coupling a gap in r²SCAN+U+rVV10 is usually too narrow, so it needn't be nearer the real one than the gap without.", "r²SCAN+U+rVV10 can choose the wrong magnetic order, or give one to a crystal that really has none."], "caution": "The crystal's structure or ground state is in some doubt; see the notes after the results.", "values": {"refractive_index_at_long_wavelengths": 1.82, "electronic_permittivity": 3.31, "refractive_index_at_589_nm": 1.87, "abbe_number": 22, "onset_of_direct_absorption_at_1_per_μm_eV": 3.83, "onset_above_band_gap_eV": 0.13, "onset_of_direct_absorption_at_10_per_μm_eV": 4.34, "direct_absorption_at_589_nm_per_μm": 0, "efficiency_of_an_ideal_solar_cell_0.5_μm_thick_by_direct_absorption_percent": 0.2}, "structure": {"cell": {"a": 10.307}, "sites": [["Rb", "8c", 0.25, 0.25, 0.25], ["Mn", "6b", 0, 0.5, 0.5], ["Sn", "2a", 0, 0, 0], ["Cl", "12d", 0.25, 0, 0.5], ["Cl", "12e", 0.2634, 0, 0]], "relaxed_in": "r²SCAN+U+rVV10 (U = 1.7 eV on Mn)", "starting_structure": "a calculated one from the Alexandria database"}, "ground_state": {"method": "r²SCAN+U+rVV10", "program": "dft", "energy_above_hull_meV_per_atom": 28, "magnetic_order": "antiferromagnetic"}, "notes_on_the_results": {"notes": ["Every transition is moved up by 0.64 eV, which makes the least direct gap 3.81 eV, as in HSE06. The band gap in HSE06 is 3.70 eV, and without phonons nothing is absorbed between the two. The calculated cell, of 40 atoms, is nearly 8 copies of a smaller one, whose bands it folds together, so the least direct gap here may be an indirect gap of that smaller cell.", "The transition across r²SCAN+U+rVV10's least direct gap is weak: its Kane energy 2|p|²/m is 0.59 eV, as a mean over polarisations. The first transition at that point whose mean Kane energy is 1 eV or more lies 0.91 eV higher.", "Up to 11 eV, the mean ε₂, smoothed by 0.1 eV, has peaks of 2.4 at 4.7 eV, 1.7 at 5.4 eV, 3.3 at 6.8 eV and 3.9 at 9.8 eV.", "The remaining notes are on the crystal's structure and ground state.", "The ground state's band edges weren't searched for again with spin–orbit coupling, so its gap with that may be too wide."]}, "run_times": {"this_property": ["HSE06 single point (40 atoms, 2×2×2 k-mesh, spin-polarised): 28 s on 32 vCPUs (Intel Xeon).", "r²SCAN+U+rVV10 single point with independent-particle optics (40 atoms, 54 k-points, 403 bands, k·p interpolation between the k-points, spin-polarised): 3.0 min on 16 vCPUs (Intel Xeon).", "r²SCAN+U+rVV10 single point with independent-particle optics (40 atoms, 54 k-points, 1 k-point for the optics, 113 empty bands, spin-polarised): 71 s on 16 vCPUs (AMD EPYC).", "Together these used 82 vCPU-minutes."]}}